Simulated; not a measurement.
{"formula": "Fe4Ti2O9", "space_group": "P-1", "property": "band gap", "method": {"name": "HSE06, without phonons or spin–orbit coupling", "program": "dft", "known_error": "In our tests on 44 magnetic insulators of 3d metals, HSE06 missed the measured gap, mostly an edge of absorption, by 0.7 eV on average, and was usually too wide."}, "notes": ["The least direct gap is taken within one spin.", "HSE06's band edges were sought on its k-mesh, at points where the ground state's bands lie at or near their edges, and where its own levels pointed to a narrower gap. So a place that symmetry doesn't fix is usually taken from those bands, and is only rough.", "Coordinates of k are in the reciprocal axes of the conventional cell.", "The remaining notes are on the crystal's structure and ground state.", "r²SCAN+U can choose the wrong magnetic order, or give one to a crystal that really has none."], "values": {"band_gap_eV": 1.49, "gap_type": "indirect", "valence_top_at": "zone-boundary point k = (0, 0.5, −0.5)", "conduction_bottom_at": "near k = (0.27, 0.31, −0.27)", "least_direct_gap_eV": 1.52, "least_direct_gap_at": "near k = (0, 0.4, 0.23)", "sizes_of_the_largest_moments_within_atomic_spheres_μB": {"Fe": 3.95, "O": 0.12}}, "structure": {"cell": {"a": 5.083, "b": 5.449, "c": 11.671, "alpha": 97.22, "beta": 102.28, "gamma": 90.05}, "sites": [["Fe", "2i", 0.0527, 0.339, 0.0984], ["Fe", "2i", 0.1148, 0.8315, 0.2357], ["Fe", "2i", 0.2791, 0.9967, 0.575], ["Fe", "2i", 0.3768, 0.6788, 0.7603], ["Ti", "2i", 0.2211, 0.5164, 0.4288], ["Ti", "2i", 0.4581, 0.1619, 0.9023], ["O", "2i", 0.0577, 0.8455, 0.395], ["O", "2i", 0.1189, 0.9181, 0.8303], ["O", "2i", 0.1307, 0.6324, 0.6002], ["O", "2i", 0.2014, 0.6887, 0.0723], ["O", "2i", 0.236, 0.406, 0.8328], ["O", "2i", 0.2979, 0.4848, 0.2784], ["O", "2i", 0.3976, 0.1814, 0.0573], ["O", "2i", 0.4473, 0.2659, 0.4934], ["O", "2i", 0.4686, 0.9891, 0.2587]], "relaxed_in": "r²SCAN+U (U = 2.5 eV on Fe and 1.4 eV on Ti)", "starting_structure": "a calculated one from the Materials Project"}, "ground_state": {"method": "r²SCAN+U", "program": "dft", "energy_above_hull_meV_per_atom": 18, "band_gap_eV": 0.97, "magnetic_order": "ferrimagnetic"}, "notes_on_the_results": {"notes": ["Both edges belong to the minority spin."]}, "run_times": {"this_property": ["HSE06 single point with band energies (30 atoms, 24 k-points, bands at 6 k-points, spin-polarised): 4.4 min on 16 vCPUs (Intel Xeon)."]}}